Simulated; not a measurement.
{"step": "SiHF2* → SiHF* + F*", "face": "Pt(111)", "about": "Part of a network of reactions for the thermal atomic layer deposition of Pt on itself. The slab was cut from the crystal at rev-vdW-DF2's lattice (a = 3.954 Å), and is 6.8 Å thick, with its lowest 50% of atoms held. In rev-vdW-DF2's tests of this slab with Cl, CO and an adatom, a finer k-mesh than the energies' moved an energy of adsorption by up to 0.02 eV (1.5%), a wider cell (where the site was the same) by 0.03 eV (1.7%), and more held layers by 0.04 eV (2.7%), where the percentages are of those energies' mean size.", "method": "Plane-wave PAW DFT in our DFT code. rev-vdW-DF2 made the structures and vibrations, from starts that learned potentials proposed, and r²SCAN+rVV10, optB88-vdW and RPBE are single points on those structures. optB88-vdW is close kin to rev-vdW-DF2, so their agreement shows little, and RPBE has no dispersion, so it binds large fragments too weakly. A star marks what is adsorbed. Each fragment is alone in its cell on a clean face, where a film that grows is crowded and rough. Energies are electronic, with no zero-point energy unless they say so. The slab is Pt76, with its lowest 38 atoms held, in a cell of 1.29 nm² by 22.5 Å, with a dipole correction. Its k-mesh is 2×2 shifted for structures and 3×3 shifted for energies, which are extrapolated from a Gaussian smearing of 0.2 eV. Each energy had a search for lower electronic states. rev-vdW-DF2's also tested for a magnet, and the other methods have spin only where it found one. Wavenumbers are with the slab held still, so by the reduced mass the stretch of a bond to one of its atoms is too low, by up to about half where that atom is much the lighter. Reactants and products are each at their lowest found, and apart, from runs that aren't among those timed here. Atoms count as bonded within 1.22 times the sum of their covalent radii plus 0.1 Å, and hollows of different stacking aren't told apart.", "search": "The learned potential PET-MAD began 18 scans and 40 guesses with the bonds half made, and refined the lowest, which it also tried at 24 other places. Another learned potential climbed from 32 copies of the lowest tops. DFT tried 2 of the lowest paths, and a lower one may exist. Moves between sites and conformers are taken to be faster than the step. One calculator jumped between all these structures, which is the likely cause of any warning on its trajectory's energy.", "known_errors": ["Against 15 barriers of small molecules on Ru, Rh, Ir and NiAl, derived from measurements (three are those of functionals that match molecular beams, one of them RPBE), the mean absolute error was 0.41 eV (46% of the mean size) in rev-vdW-DF2, 0.50 (55%) in r²SCAN+rVV10, 0.35 (39%) in optB88-vdW and 0.16 (18%) in RPBE. On average rev-vdW-DF2 put the 7 from the gas 0.56 eV (77%) too low, the 5 splittings on the surface 0.29 eV (31%) too low and the 3 recombinations 0.28 eV (22%) too high. In rev-vdW-DF2, 29 differences between them of over 0.2 eV (0.87 on average) were 58% off, and 86% had the right sign. So rev-vdW-DF2 missed our pass mark (0.2 eV and 25%, with differences under 50% off and 85% right in sign). RPBE met it. Trends between faces are barely tested. No measured case had a halogen, a precursor or a large ligand, or was on Mo or a silicide.", "A random 162 steps were searched again on PET-MAD alone, about three times as hard and from another seed. In rev-vdW-DF2 its top was over 0.1 eV lower (about 14% of a typical barrier) in 24, and that much higher in 11. Only 10 of the lower ones were converged saddles that lead to the products, and those were at most 0.5 eV lower.", "As a test of the program alone, VASP made r²SCAN+rVV10 single points on the same structures for 1099 steps of smaller fragments without spin. Its barriers differed from our DFT code's by a mean 0.004 eV (0.6% of their mean size), and by at most 0.03."], "outcome": "The top is a saddle that was converged on DFT's forces, with a negative curvature along its mode. DFT relaxations from its two sides gave the structures before and after it. Those could stop at 0.05 eV/Å, so either may be a shelf and no true minimum.", "top_above_the_reactants_eV": {"rev-vdW-DF2": 1.65, "r²SCAN+rVV10": 1.67, "optB88-vdW": 1.72, "RPBE": 1.82, "range": "0.17 eV, 10% of their mean size (0.07 eV without RPBE)"}, "reaction_energy_eV": {"rev-vdW-DF2": 1.48, "r²SCAN+rVV10": 1.44, "optB88-vdW": 1.56, "RPBE": 1.57, "range": "0.13 eV, 9% of their mean size (0.12 eV without RPBE)", "signs": "agree"}, "rates": {"about": "By transition-state theory, at kT/h over the highest in free energy of the top and the two sides, with no tunnelling, diffusion or count of equivalent paths. Where two fragments meet, a constant is per site, and is to be multiplied by both coverages. The adsorbate's atoms vibrate harmonically on a rigid slab, with imaginary modes and those under 50 cm⁻¹ raised to that, which understates the entropy of what is loosely bound.", "°C": [200, 300, 400], "forward": {"rev-vdW-DF2_zero_point_change_to_the_top_eV": -0.05, "rev-vdW-DF2_prefactor_over_the_top_at_300_°C_per_s": "1.8e+12", "log10_rate_constant_per_s": {"rev-vdW-DF2": [-4.9, -1.8, 0.3], "r²SCAN+rVV10": [-5.1, -2.0, 0.2], "optB88-vdW": [-5.6, -2.4, -0.2], "RPBE": [-6.7, -3.3, -1.0], "range": [1.8, 1.5, 1.3], "range_without_RPBE": [0.7, 0.6, 0.5]}}, "backward": {"rev-vdW-DF2_zero_point_change_to_the_top_eV": -0.01, "rev-vdW-DF2_prefactor_over_the_top_at_300_°C_per_s": "1.9e+12", "log10_rate_constant_per_s": {"rev-vdW-DF2": [10.5, 10.8, 11.0], "r²SCAN+rVV10": [9.8, 10.3, 10.6], "optB88-vdW": [10.6, 10.9, 11.2], "RPBE": [9.6, 10.1, 10.4], "range": [1.0, 0.8, 0.8], "range_without_RPBE": [0.8, 0.6, 0.6]}}}, "in_rev-vdW-DF2": {"apart": {"SiHF2*": "Si to 1 Pt", "F*": "F to 1 Pt", "SiHF*": "Si to 2 Pt"}, "along_the_path": {"before": {"eV_against_the_top_on_the_structures_mesh": -1.66, "parting_F1–Si2_Å": 1.61, "bonded": "Si to 1 Pt"}, "top": {"eV_against_the_top_on_the_structures_mesh": 0.0, "parting_F1–Si2_Å": 2.38, "bonded": "F to 1 Pt; Si to 2 Pt"}, "after": {"eV_against_the_top_on_the_structures_mesh": -0.15, "parting_F1–Si2_Å": 3.05, "bonded": "F to 1 Pt; Si to 3 Pt"}}, "at_the_top": {"bonds_to_the_slab_Å": {"F1–Pt(s)": [2.04], "Si2–Pt(s)": [2.34, 2.38]}, "own_bonds_Å": {"Si2–H3": 1.49, "Si2–F4": 1.63}, "bader_charge_e": 0.38, "bader_charges_e": {"F1": -0.61, "Si2": 2.4, "H3": -0.55, "F4": -0.85}, "work_function_eV": {"clean": 5.95, "with_it": 6.09}, "d_band_centre_of_the_bonded_atoms_when_clean_eV": -2.18, "largest_move_of_a_slab_atom_Å": 0.15, "wavenumbers_cm-1": "176i 68 96 111 161 228 335 390 530 764 885 2159", "structure_Å": "F1 0.00 0.00 2.03; Si2 -1.66 1.70 2.03; H3 -1.68 0.84 3.24; F4 -2.22 3.08 2.71; Pt(s) -0.09 -0.34 0.02; Pt(s) -2.72 0.82 0.14; Pt(s) -0.43 2.49 0.15"}}, "run_times": ["a search for a fragment's poses with the learned potential PET-MAD (80 atoms): 395 s on 16 vCPUs (Intel Xeon).", "a search for a step's saddles with the learned potential PET-MAD (80 atoms): 1,902 s on 16 vCPUs (Intel Xeon).", "rev-vdW-DF2 search for a saddle and its ends in our DFT code, with the learned potential PET-MAD choosing the steps (80 atoms): 1,563 s on 16 vCPUs (Intel Xeon).", "rev-vdW-DF2 relaxation of a slab in our DFT code (76 atoms): 85 s on 16 vCPUs (Intel Xeon).", "rev-vdW-DF2 single point on a slab in our DFT code, with a search for lower electronic states, 3 runs (76 to 80 atoms): 46 to 728 s each on 16 vCPUs (AMD EPYC, Intel Xeon).", "r²SCAN+rVV10 single point on a slab in our DFT code, with a search for lower electronic states, 2 runs (76 to 80 atoms): 208 to 285 s each on 16 vCPUs (AMD EPYC, Intel Xeon).", "optB88-vdW single point on a slab in our DFT code, with a search for lower electronic states, 2 runs (76 to 80 atoms): 60 to 71 s each on 16 vCPUs (AMD EPYC).", "RPBE single point on a slab in our DFT code, with a search for lower electronic states, 2 runs (76 to 80 atoms): 48 to 78 s each on 16 vCPUs (AMD EPYC).", "searches for saddles and their ends with a learned potential, and not DFT (80 atoms): 17 s on one shared H100.", "rev-vdW-DF2 force constants of an adsorbate by finite differences in our DFT code (80 atoms): 642 s on 16 vCPUs (AMD EPYC)."]}